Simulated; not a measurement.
{"formula": "Si", "space_group": "Fd-3m", "property": "point defect", "of": {"defect": "Gd on Si's site"}, "method": {"name": "HSE06 supercell at one k-point, with the atoms relaxed from where r²SCAN left them after a search in PBEsol, and corrected for its size, with r²SCAN's changes of energy in a larger supercell of 256 atoms, with the 4f electrons of Gd held in the core, as many as Gd³⁺ has", "program": "VASP 6.6.1, with our DFT code for the band gap and the permittivities, our DFT code for the step to the valence-band top, and pydefect 0.10.1 for the correction", "known_error": "This sort of defect wasn't checked systematically, but donors' levels deeper than 0.1 eV were 0.3 eV from measured ones on average, and anion vacancies' 0.5 eV; any level at which the 4f shell of Gd gains or loses an electron is missing, and so is any charge that needs one; those tests had no larger supercell and no relaxation in the hybrid. This method failed a later check on impurities of many sorts, though it would have passed without the cases in Ge. It missed 11 of 52 measured levels, and we allowed at most a fifth. With each missed one put at a band edge, it was off by 17% of the gap on average, and a guess of mid-gap by 24%. That leaves out 54 more, which it hadn't settled or hadn't been run for. Of the 33 in hosts other than Ge it missed 2, and was off by 9%, against that guess's 24%. Any check of this hybrid's levels against measurement, here or in the notes, used r²SCAN's step from the supercell's highest filled level to the valence-band top. None was repeated with the hybrid's own step, which is used here. That step is calculated in our DFT code, and is taken to be the same in VASP. None of our checks against measurement used the larger supercell that is used here, or its k-point."}, "notes": ["Charges from +1 to −1 were calculated, in a supercell of 54 atoms whose images lie 11.5 Å apart. There, at one mean-value k-point, away from Γ, VASP relaxed eleven defect structures with PBEsol, and then, with r²SCAN, the best at each charge that the defect held. A relaxation stops, often at its first step in the second functional, once it is predicted to gain under 4 meV more in the first or 8 meV in the second, and that gain is counted. One that runs out of steps may have up to 50 meV left. The size correction (after Kumagai and Oba) uses a static permittivity of 11.7.", "The 4f electrons of Gd are held in the core, so any band edge, level or trapping that they would bring is left out."], "caution": "Some of these results are doubtful; see the notes after them.", "values": {"host_band_gap_eV": 1.15, "stable_charges": [1, 0, -1], "transition_levels": [{"charges": "+1/0", "above_valence_band_eV": 0.42, "below_conduction_band_eV": 0.73}, {"charges": "0/-1", "above_valence_band_eV": 0.58, "below_conduction_band_eV": 0.57}]}, "structure": {"origin_choice": 2, "cell": {"a": 5.444}, "sites": [["Si", "8a", 0.125, 0.125, 0.125]], "relaxed_in": "r²SCAN", "starting_structure": "a measured one from the Crystallography Open Database"}, "ground_state": {"method": "r²SCAN", "program": "our DFT code", "energy_above_hull_meV_per_atom": 0, "magnetic_order": "none"}, "notes_on_the_results": {"notes": ["VASP then relaxed the perfect cell and three of the defect's structures in HSE06, on the same lattice. The perfect cell's atoms hardly moved. The valence-band top is the perfect cell's highest level, moved by HSE06's own step from its k-point to the true top, and the gap of 1.1 eV is HSE06's by our DFT code. The step from the perfect cell's highest filled level to the valence-band top is 0.23 eV, by two HSE06 runs in our DFT code on r²SCAN's structures: the perfect supercell at its one k-point, and the crystal's own cell on a k-mesh. Having only one k-point shifts that level, usually downwards through the exact exchange, and counting the step from it cancels that error.", "With r²SCAN, VASP also relaxed the states that come within 1 eV of being stable in a larger supercell, of 256 atoms whose images lie 18.9 Å apart, and corrected them likewise. That changed their energies by +0.91 eV at +1, +0.60 eV at 0 and +0.33 eV at −1. That cell is body-centred cubic, and its one k-point, the zone's corner P, at (¼, ¼, ¼), keeps the whole symmetry of a tetrahedral site. The first cell's k-point doesn't, and so it splits degenerate levels, and can lower a defect's energy and distort it falsely. So a distortion that is described here may be partly or wholly false. HSE06 wasn't run in that cell, and its energies at those charges are given the same changes. A still larger cell might move a level by up to as much again, either way.", "The structure changes from the first supercell to the larger, by about 0.3 Å at a charge of 0. So that change of energy includes a change of form, which the hybrid may not share, and the levels beside such a charge are less sure.", "As the Fermi level rises through the gap, the defect's charge goes from +1 to 0, then −1. (+1/0) lies 0.42 eV above the valence-band top and 0.73 eV below the conduction-band bottom. (0/−1) lies 0.58 eV above the valence-band top and 0.57 eV below the conduction-band bottom.", "At a charge of −1, it has 6 Si at 2.72 to 3.11 Å, where Si had 4 Si at 2.36 Å, and lies 1.0 Å off the site, and one Si atom has moved 1.4 Å away from the defect's site. At a charge of 0, with one unpaired electron and 53% of the atoms' spin on two Si and one Gd, it has 6 Si at 2.70 to 3.17 Å, where Si had 4 Si at 2.36 Å, and lies 1.0 Å off the site, and one Si atom has moved 1.2 Å away from the defect's site. At a charge of +1, it has 8 Si at 2.69 to 3.28 Å, where Si had 4 Si at 2.36 Å, and lies 1.0 Å off the site, and 2 Si atoms have moved 0.7 to 0.8 Å away from the defect's site.", "The defect's own relaxation in HSE06 gained 0.01 eV at +1, 0.01 eV at 0 and 0.01 eV at −1.", "No figures are given for its capture of a hole at a charge of −1, since the atoms' relaxation between the two charges was calculated only in the first supercell, whose k-point can distort them falsely.", "At a charge of +1 and 0 the larger supercell changed the energy by far more than is usual, which may come from the first cell's k-point or from a change of structure, so the energies and levels there are less sure. Only the nearest neighbours are listed, so longer bonds may be left out.", "The charge 0 is stable by only 0.08 eV, which is within this method's error, so it may not be stable at all.", "The remaining notes are on the crystal's structure and ground state.", "At its size, the gap in r²SCAN is typically 20 to 40% too narrow, by our tests, and can be under half the real one."]}, "run_times": {"this_property": ["Our DFT code, r²SCAN single point (2 atoms, 6×6×6 k-mesh): 5 s on 4 vCPUs (Intel Xeon).", "Our DFT code, HSE06 single point with band energies (2 atoms, 7×7×7 k-mesh, bands at 3 k-points): 4 s on 16 vCPUs (Intel Xeon).", "Our DFT code, r²SCAN single point with band energies (2 atoms, 432 k-points, bands at 4 k-points): 5 s on 4 vCPUs (Intel Xeon).", "Our DFT code, r²SCAN DFPT Γ-point phonons, permittivity and Born charges with their ground state (2 atoms, 7×7×7 k-mesh, 12×12×12 k-mesh for the density and further k-points of its own for the field's response): 14 s on 4 vCPUs (Intel Xeon).", "pydefect, finite-size charge corrections, 14 runs: 1 to 5 s each on 4 vCPUs (AMD EPYC), summing to 30 s.", "Our DFT code, HSE06 single point of the perfect supercell for the step to the valence-band top (54 atoms, 1 k-point): 16 s on 16 vCPUs (Intel Xeon).", "Our DFT code, HSE06 single point with band edges for the step to the valence-band top (2 atoms, 576 k-points): 12 s on 16 vCPUs (Intel Xeon).", "Its runs, timed or not, include those on the perfect crystal, and the semilocal search for the defect's structures."]}}